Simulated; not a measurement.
{"formula": "Zr3Sn2Se8", "space_group": "C2/m", "property": "point defect", "of": {"defect": "Al on Zr's site", "site": ["Zr", "2a", 0, 0, 0]}, "method": {"name": "HSE06 supercell at one k-point, with the atoms held where r²SCAN+rVV10 left them after a search in PBEsol, and corrected for its size", "program": "VASP 6.6.1, with our DFT code for the band gap and the permittivities, and pydefect 0.10.1 for the correction"}, "notes": ["Only the nearest neighbours are listed, so longer bonds may be left out.", "A shallow level's depth isn't the hybrid's own, since the model takes its mass and permittivity from the study in r²SCAN."], "caution": "Some of these results are doubtful; see the notes after them.", "structure": {"cell": {"a": 14.494, "b": 7.68, "c": 6.749, "beta": 107.25}, "sites": [["Zr", "2a", 0, 0, 0], ["Zr", "4h", 0, 0.2623, 0.5], ["Sn", "4i", 0.2513, 0, 0.8341], ["Se", "4i", 0.1093, 0, 0.3982], ["Se", "4i", 0.3835, 0, 0.5614], ["Se", "8j", 0.1119, 0.2426, 0.9013]], "relaxed_in": "r²SCAN+rVV10", "starting_structure": "a calculated one from the Alexandria database"}, "values": {"host_band_gap_eV": 0.9, "stable_charges": [0, -1], "transition_levels": [{"charges": "0/-1", "above_valence_band_eV": 0.0, "below_conduction_band_eV": 0.9, "kind": "shallow acceptor"}]}, "ground_state": {"method": "r²SCAN+rVV10", "program": "our DFT code", "energy_above_hull_meV_per_atom": 82, "magnetic_order": "none"}, "notes_on_the_results": {"notes": ["Charges from +1 to −1 were calculated, in a supercell of 52 atoms whose images lie 10.2 Å apart. There, at one mean-value k-point, away from Γ, VASP relaxed nine defect structures with PBEsol, and then, with r²SCAN+rVV10, the best at each charge that the defect held. A relaxation stops, often at its first step in the second functional, once it is predicted to gain under 4 meV more in the first or 8 meV in the second, and that gain is counted. One that runs out of steps may have up to 50 meV left. The size correction (after Kumagai and Oba) uses a static permittivity of 35 to 97 by axis. Of two sites it is on the one that is lowest at a charge of −1, by 0.18 eV in PBEsol. Its other charges were started only there, and on another site its levels may differ.", "VASP then ran HSE06 on two of the defect's structures and on the perfect cell, with the atoms held. Those are the states that were stable in r²SCAN or might become so, and the hybrid hasn't tested any other charge. The valence-band top is the perfect cell's highest level, moved by r²SCAN's step from its k-point to the true top, and the gap of 0.9 eV is HSE06's by our DFT code. These values leave out spin–orbit coupling, which hardly changes the ground state's gap.", "As the Fermi level rises through the gap, the defect's charge goes from 0 to −1. (0/−1) is shallow: no deeper state of its hole was found, and a hydrogen-like model with a calculated band mass of 0.41 free-electron masses binds it by under 0.01 eV. No positive state was found to be stable in the gap.", "Counting from the valence-band top, the study from r²SCAN+rVV10's energies, in the same gap, has (0/−1) shallow, under 0.01 eV from the valence-band top by a hydrogen-like model.", "At a charge of −1, it has 6 Se at 2.53 to 2.64 Å, where Zr had 6 Se at 2.68 Å.", "In HSE06 some of the charge is in a band at a charge of 0, so that state is left out.", "These further numbers aren't settled. A state at a charge of 0 isn't counted, since some of the charge is in a band. If it is counted, then by HSE06's own states, at 0 and −1, (0/−1) lies 0.28 eV inside the valence band. The energy of so spread a hole depends on the cell. At its one k-point, the perfect crystal's highest filled level lies 0.46 eV below the valence-band top, and the hole gains up to 0.09 eV by exchange with itself.", "The remaining notes are on the crystal's structure and ground state.", "At its size, the gap in r²SCAN+rVV10 is typically 20 to 40% too narrow, by our tests, and can be under half the real one."], "on_the_method": {"known_error": "Only two deep acceptors' levels were checked, which were 0.06 and 0.13 eV deeper than measured."}}, "run_times": {"this_property": ["Our DFT code, r²SCAN single point, 2 runs (13 atoms): 13 s (30 k-points) and 20 s (120 k-points) on 4 vCPUs (Intel Xeon).", "Our DFT code, r²SCAN single point with band energies, 2 runs (13 atoms, 72 k-points): 12 s (bands at 37 k-points) and 16 s (bands at 117 k-points) on 16 vCPUs (AMD EPYC).", "Our DFT code, r²SCAN single point with band energies, 2 runs (13 atoms): 17 s (60 k-points, bands at 4 k-points) and 19 s (72 k-points, bands at 17 k-points) on 4 vCPUs.", "Our DFT code, HSE06 single point with band energies (13 atoms, 48 k-points, bands at 3 k-points): 7.1 min on 16 vCPUs (Intel Xeon).", "Our DFT code, r²SCAN DFPT Γ-point phonons, permittivity and Born charges with their ground state (13 atoms, 72 k-points, 252-point k-mesh for the density and further k-points of its own for the field's response): 5.4 min on 16 vCPUs (Intel Xeon).", "pydefect, finite-size charge corrections, 9 runs: 2 s each on 4 vCPUs, summing to 18 s.", "Its runs, timed or not, include those on the perfect crystal, and the semilocal search for the defect's structures."]}}